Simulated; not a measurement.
{"formula": "Li3TlTiS4", "space_group": "P-43m", "property": "point defect", "of": {"defect": "Ti on Li's site"}, "method": {"name": "DD-RSH-CAM supercell at one k-point, with the atoms held where r²SCAN+rVV10 left them after a search in PBEsol, and corrected for its size", "program": "VASP 6.6.1, with our DFT code for the band gap and the permittivities, and pydefect 0.10.1 for the correction"}, "notes": ["Charges from +3 to −1 were calculated, in a supercell of 54 atoms whose images lie 10.5 Å apart. There, at one mean-value k-point, away from Γ, VASP relaxed 16 defect structures with PBEsol, and then, with r²SCAN+rVV10, the best at each charge that the defect held. A relaxation stops, often at its first step in the second functional, once it is predicted to gain under 4 meV more in the first or 8 meV in the second, and that gain is counted. One that runs out of steps may have up to 50 meV left. The size correction (after Kumagai and Oba) uses a static permittivity of 7.6.", "VASP then ran DD-RSH-CAM on five of the defect's structures and on the perfect cell, with the atoms held. Those are the states that were stable in r²SCAN or might become so, with any other spin that lay lowest in PBEsol but that neither of the two could hold, and the hybrid hasn't tested any other charge. The valence-band top is the perfect cell's highest level, moved by r²SCAN's step from its k-point to the true top, and the gap of 4.6 eV is DD-RSH-CAM's by our DFT code. These values leave out spin–orbit coupling, which narrows the ground state's gap by 0.07 eV. DD-RSH-CAM's share of exact exchange falls from 100% at short range to 23% at long range, which is the inverse of the crystal's electronic permittivity, and is half way between at 0.4 Å. Where a band edge is made of d levels whose shell isn't full, DD-RSH-CAM's gap can be far too wide: by 1 to 3 eV in the monoxides from MnO to NiO (Liu et al., 2020, J. Phys.: Condens. Matter 32, 015502). In our tests it is 0.7 eV too wide in TiO₂, whose shell is empty, and in LiCoO₂, whose cobalt has no moment, it is 6.5 eV where HSE06 gives 4.2.", "Each charge's spin was chosen at a k-point that splits degenerate levels, and in PBEsol unless another came close there, so a higher one may be the true one. Only the nearest neighbours are listed, so longer bonds may be left out.", "The remaining notes are on the crystal's structure and ground state.", "The gap in r²SCAN+rVV10 is typically 20 to 30% too narrow, by our tests."], "caution": "Some of these results are doubtful; see the notes after them.", "structure": {"cell": {"a": 6.075}, "sites": [["Li", "3c", 0, 0.5, 0.5], ["Tl", "1a", 0, 0, 0], ["Ti", "1b", 0.5, 0.5, 0.5], ["S", "4e", 0.2869, 0.2869, 0.2869]], "relaxed_in": "r²SCAN+rVV10", "starting_structure": "a calculated one, made by putting other elements into a structure from the Materials Project or the Crystallography Open Database and relaxing it with the learned potential PET-OMat"}, "values": {"host_band_gap_eV": 4.6, "stable_charges": [3, 2, 1, 0], "transition_levels": [{"charges": "+3/+2", "above_valence_band_eV": 0.09, "below_conduction_band_eV": 4.51}, {"charges": "+2/+1", "above_valence_band_eV": 1.6, "below_conduction_band_eV": 3.0}, {"charges": "+1/0", "above_valence_band_eV": 2.66, "below_conduction_band_eV": 1.94}]}, "ground_state": {"method": "r²SCAN+rVV10", "program": "our DFT code", "energy_above_hull_meV_per_atom": 75, "magnetic_order": "none"}, "notes_on_the_results": {"notes": ["As the Fermi level rises through the gap, the defect's charge goes from +3 to +2, then +1, then 0. (+3/+2) lies 0.09 eV above the valence-band top and 4.51 eV below the conduction-band bottom. (+2/+1) lies 1.60 eV above the valence-band top and 3.00 eV below the conduction-band bottom. (+1/0) lies 2.66 eV above the valence-band top and 1.94 eV below the conduction-band bottom. No negative state was found to be stable in the gap (though the crossing (0/−1) lies only 0.28 eV inside the conduction band).", "Counting from the valence-band top, the study from r²SCAN+rVV10's energies, in HSE06's gap of 3.6 eV, has (+3/+2) at 0.25 eV; (+2/+1) at 0.90 eV; (+1/0) at 2.61 eV; (0/−1) at 3.30 eV. That puts (+3/+2) 3.36 eV, (+2/+1) 2.70 eV, (+1/0) 1.00 eV and (0/−1) 0.31 eV below HSE06's conduction-band bottom.", "At a charge of +3, it has 4 S at 2.28 Å and 2 Ti at 3.08 Å, where Li had 4 S at 2.53 Å and 2 Ti at 3.04 Å. At a charge of +2, with one unpaired electron and 81% of the atoms' spin on one Ti, it has 4 S at 2.34 Å and 2 Ti at 3.01 Å, where Li had 4 S at 2.53 Å and 2 Ti at 3.04 Å. At a charge of +1, with two unpaired electrons and 60% of the atoms' spin on one Ti, it has 4 S at 2.38 Å and 2 Ti at 3.02 Å, where Li had 4 S at 2.53 Å and 2 Ti at 3.04 Å. At a charge of 0, with three unpaired electrons and 93% of the atoms' spin on three Ti, it has 4 S at 2.41 Å and 2 Ti at 3.03 Å, where Li had 4 S at 2.53 Å and 2 Ti at 3.04 Å.", "At a charge of 0, DD-RSH-CAM leaves a force of 0.8 eV/Å, net of any in the perfect cell, on an atom, so that state might gain up to some tenths of an eV by relaxing.", "Where Ti has a partly filled d or f shell, its levels are less sure, since its structures and spins come from semilocal functionals, and a hybrid too can misplace such a shell. That near the valence-band top, and at so high a charge, (+3/+2) may not lie in the gap at all, given the error of the correction for the cell's size.", "In r²SCAN another spin lay about as low at a charge of 0. The hybrid may not have been run with that spin, so such a charge may be more stable than it seems here.", "In the study in r²SCAN, the last hole at a charge of +3 is bound hardly more deeply, if at all, than one that traps itself in the perfect crystal, which gains 0.55 eV with its self-interaction avoided. So it may belong or pass to the host, and that charge may not be stable."], "on_the_method": {"known_error": "This sort of defect wasn't checked systematically, but donors' levels deeper than 0.1 eV were 0.4 eV from measured ones on average, and anion vacancies' 0.2 eV."}}, "run_times": {"this_property": ["Our DFT code, r²SCAN DFPT permittivity and Born charges with their ground state (9 atoms, 5×5×5 k-mesh, further k-points of its own for the field's response): 11 s on 16 vCPUs (Intel Xeon).", "Our DFT code, RPA@r²SCAN dielectric matrix at one q-point with its ground state (9 atoms, 4 k-points, 935 empty bands, 150 eV screening cutoff): 14 s on 16 vCPUs (Intel Xeon).", "Our DFT code, DD-RSH-CAM single point (9 atoms, 54 k-points): 32 s on 16 vCPUs (Intel Xeon).", "Our DFT code, DD-RSH-CAM's screened stand-in single point with band energies, 2 runs (9 atoms, 54 k-points, bands at 2 k-points): 46 to 62 s each on 16 vCPUs (Intel Xeon).", "Our DFT code, r²SCAN single point, 2 runs (9 atoms): 7 s (256 k-points) and 8 s (54 k-points) on 4 vCPUs (AMD EPYC).", "Our DFT code, r²SCAN single point with band energies, 3 runs (9 atoms): from 8 s (54 k-points, bands at 19 k-points) to 8 s (5×5×5 k-mesh, bands at 4 k-points) on 4 vCPUs, summing to 24 s.", "Our DFT code, HSE06 single point with band energies, 2 runs (9 atoms, 54 k-points): 23 s (bands at 2 k-points) and 30 s (bands at 1 k-point) on 16 vCPUs (Intel Xeon).", "Our DFT code, r²SCAN DFPT Γ-point phonons, permittivity and Born charges with their ground state (9 atoms, 5×5×5 k-mesh, further k-points of its own for the field's response): 20 s on 16 vCPUs (Intel Xeon).", "pydefect, finite-size charge corrections, 21 runs: 1 to 3 s each on 4 vCPUs (AMD EPYC), summing to 46 s.", "Its runs, timed or not, include those on the perfect crystal, and the semilocal search for the defect's structures."]}}